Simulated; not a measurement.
{"formula": "Au3GaSi", "space_group": "Cmcm", "property": "band gap", "method": {"name": "HSE06, without phonons or spin–orbit coupling", "program": "dft", "known_error": "In our tests HSE06 closed several narrow gaps, of up to 0.3 eV, and an optical one of 0.75 eV. A zero can also be false where the real crystal has a lower symmetry."}, "values": {"band_gap_eV": 0.0, "band_gap_with_spin_orbit_eV": null}, "structure": {"cell": {"a": 7.049, "b": 16.037, "c": 4.358}, "sites": [["Au", "4c", 0, 0.0509, 0.25], ["Au", "8g", 0.1926, 0.3225, 0.25], ["Ga", "4c", 0, 0.7204, 0.25], ["Si", "4c", 0, 0.8872, 0.25]], "relaxed_in": "r²SCAN", "starting_structure": "a calculated one from the Alexandria database"}, "ground_state": {"method": "r²SCAN", "program": "dft", "energy_above_hull_meV_per_atom": 123, "band_gap_eV": 0.0, "band_gap_with_spin_orbit_eV": 0.0, "magnetic_order": "none"}, "notes_on_the_results": {"notes": ["HSE06 with spin–orbit coupling wasn't run, since so plain a metal would have no gap with it either."]}, "run_times": {"this_property": ["HSE06 single point with band energies (10 atoms, 60 k-points, bands at 8 k-points): 20 s on 16 vCPUs (AMD EPYC)."]}}